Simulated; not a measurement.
{"formula": "Ba2MgAs2", "space_group": "Cmc2_1", "property": "second-order optical susceptibility", "method": {"name": "r²SCAN perturbation theory to third order, for the electrons at low frequency with the ions held, on the structure from r²SCAN+rVV10", "program": "The DFT code, with our own scripts for the figures over directions", "known_error": "In our tests on CdTe, ZnGeP₂, GaAs and ZnO, whose gaps in r²SCAN are under 1.5 eV, the largest entries were 1.2, 1.2, 1.35 and 3.2 times those measured with infrared light (ZnO's by Zu et al., arXiv:2304.14532), and a smaller entry was far rougher."}, "notes": ["The response has local fields but no excitons, and keeps r²SCAN's own gap, which is about 1.2 eV on its k-mesh, though a mesh can miss the band edges.", "d is half of χ⁽²⁾, in Voigt's notation with x, y and z along a, b and c. Symmetry, and Kleinman's at low frequency, gives the entries that aren't listed, and all change sign in the inverted crystal.", "A powder's d is Kurtz and Perry's root mean square over orientations, which ignores phase matching. The largest d is a size, without its sign.", "The remaining notes are on the crystal's structure and ground state.", "The gap in r²SCAN+rVV10 is typically 20 to 30% too narrow, by our tests."], "values": {"powder_d_pm_per_V": 10.7, "largest_d_with_pump_and_harmonic_polarised_alike_pm_per_V": 19.3, "light_polarised_for_that_d": "along c", "d_pm_per_V": {"d33": 19.3, "d31": -11.8, "d32": -7.43}, "refractive_indices_for_light_polarised": {"along a": 2.85, "along b": 2.773, "along c": 2.873}, "miller_ratio_pm_per_V": 0.031}, "structure": {"cell": {"a": 4.58, "b": 17.3, "c": 8.138}, "sites": [["Ba", "4a", 0, 0.0422, 0], ["Ba", "4a", 0, 0.2037, 0.3275], ["Mg", "4a", 0, 0.4072, 0.1411], ["As", "4a", 0, 0.168, 0.7135], ["As", "4a", 0, 0.4437, 0.8031]], "relaxed_in": "r²SCAN+rVV10", "starting_structure": "a calculated one from the Open Quantum Materials Database"}, "ground_state": {"method": "r²SCAN+rVV10", "program": "dft", "energy_above_hull_meV_per_atom": 0, "magnetic_order": "none"}, "notes_on_the_results": {"notes": ["Miller's ratio is the powder's d over the cube of the mean linear susceptibility. The run bounds its own numerical error at 0.04 pm/V in an entry of d."]}, "run_times": {"this_property": ["r²SCAN DFPT Raman tensors and χ⁽²⁾ with their ground state (10 atoms, 75 k-points, 405-point k-mesh for the density and further k-points of its own for the field's response): 8.1 min on 16 vCPUs (AMD EPYC)."]}}